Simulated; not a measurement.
{"reaction": "Si(NHEt)(OMe)3 → Si(NH2)(OMe)3 + C2H4", "what": "Loss of an alkene from NHEt in (ethylamino)trimethoxysilane, in the gas", "ligands": {"NHEt": "ethylamido", "OMe": "methoxo", "NH2": "amido"}, "about": "Each species is calculated as one uncharged molecule in vacuum, in its lowest form found, whatever its form in a real solid, liquid or vapour. Molecules are chosen to fill series, and some have never been made.", "series": ["Loss of an alkene from X in Si(OMe)3X, in the gas", "Loss of an alkene from NHEt in Si(NHEt)Z3, in the gas"], "method": {"program": "The DFT code, in Gaussian basis sets, with all electrons and scalar relativity (X2C).", "structures": "Shapes, conformers and spins were searched with the learned potential OrbMol-v2. The lowest few of each spin were then relaxed in PBE0-D3(BJ), which also gave the harmonic vibrations. That used x2c-TZVPPall on C and H, and the energies' basis on other atoms.", "energies": "Single points on those structures, each with a search for lower electronic states, in x2c-TZVPPall (quadruple zeta from K on) with added diffuse functions, and with no counterpoise correction. Open shells are unrestricted, and so is a singlet where that lowers it. Each species has the spin that is lowest in ωB97M-V, which is the main method. ωB97M(2) is a double hybrid.", "CCSD(T)": "On restricted Hartree–Fock orbitals, in x2c-TZVPPall, plus MP2's change on going to x2c-QZVPPall with added diffuse functions. Hf to Hg instead have cc-pwCVTZ-PP and cc-pwCVQZ-PP, with core potentials. The valence is correlated, with any shells just under it, and the rest is frozen. It isn't extrapolated to a complete basis.", "thermal_terms": "An ideal gas at 1 bar, of rigid rotors with PBE0-D3(BJ)'s unscaled harmonic vibrations. The entropy of modes under about 100 cm⁻¹ is damped by Grimme's formula. Only one conformer counts, so entropies and free energies of floppy molecules are rough. All the methods share these terms, and the spin–orbit shift.", "charges_and_bond_orders": "Intrinsic charges and spin populations come from the DFT code's own form of intrinsic atomic orbitals, and bond orders are Wiberg–Mayer indices in similar orbitals.", "spin_orbit_coupling": "Only degenerate radicals' first-order lowering is counted, from their PBE0 orbitals, or for a free atom from the DFT code's built-in PBE atom."}, "check_against_measurements": "This kind of step is unchecked, as the check had no such case. On 16 measured enthalpies of reductive elimination (of H2, CH4, SiH4 or a halogen, mostly from groups 13 and 14), ωB97M-V is off by a mean of 11 kJ/mol (3.7%), and passes the marks that were set beforehand.", "check_of_the_search": "Of 139 random reactions that were searched again, with 2.5 times the effort and other random starts, 0 of 263 species and 2 of 32 saddles came out over 4 kJ/mol lower. The largest fall in a barrier was 41 kJ/mol (13%). The reaction enthalpies moved by a mean of 0.1 kJ/mol (0.04%). That leaves out 1 whose repeat hadn't ended.", "products_less_reactants": {"enthalpy_at_298_K_kJ_per_mol": {"ωB97M-V": 67.3, "PBE0-D3(BJ)": 81.5, "r²SCAN-D4": 71.5, "ωB97M(2)": 68.8, "CCSD(T)": 63.2}, "agreement": "The 5 values agree on its sign. They span 18 kJ/mol, or 27% of ωB97M-V's.", "its_parts_kJ_per_mol": {"ωB97M-V electronic energy": 79.9, "spin–orbit shift": 0.0, "PBE0-D3(BJ) zero-point energy": -16.1, "heating to 298 K": 3.5}, "PBE0-D3(BJ)_entropy_at_298_K_J_per_mol_K": 165, "ωB97M-V_Gibbs_energy_at_1_bar_kJ_per_mol": {"298 K": 18, "500 K": -18, "700 K": -54}, "D3(BJ)_dispersion's_part_of_PBE0's_value_kJ_per_mol": 11.3}, "barrier": {"path": "One step, in the reactant's spin, in which a hydrogen moves from the alkyl group's second carbon to the ligand's donor atom, whose bond to that group breaks. No other mechanism was searched, and one may be faster.", "search": "It's the lowest found in 48 tries with the learned potential OrbMol-v2, refined in PBE0-D3(BJ). Only the potential's own saddle, which lies close by, was followed downhill to both sides.", "check_against_measurements": "This kind of step is unchecked, as the check had no such case. A check on 9 measured activation energies (of β-hydride elimination from alkyls of B, Al and Ga, and of the decay of SiH4, Si2H6 and GeH4) missed its marks, as only 5 gave a saddle in PBE0. With ωB97M-V added for such saddles, 9 of the same cases give one, and ωB97M-V is off by a mean of 10 kJ/mol (6.3%), and most on Si2H6, whose saddle lies under its products. Its changes between like molecules are 83% off, and too few are clear for a verdict.", "from_the_separate_reactants_to_the_saddle_without_tunnelling": {"enthalpy_at_298_K_kJ_per_mol": {"ωB97M-V": 296.3, "PBE0-D3(BJ)": 290.8, "r²SCAN-D4": 287.3, "ωB97M(2)": 299.2, "CCSD(T)": 298.1}, "agreement": "The 5 values agree on its sign. They span 12 kJ/mol, or 4% of ωB97M-V's.", "its_parts_kJ_per_mol": {"ωB97M-V electronic energy": 312.6, "spin–orbit shift": 0.0, "PBE0-D3(BJ) zero-point energy": -15.2, "heating to 298 K": -1.1}, "PBE0-D3(BJ)_entropy_at_298_K_J_per_mol_K": -9, "ωB97M-V_Gibbs_energy_at_1_bar_kJ_per_mol": {"298 K": 299, "500 K": 300, "700 K": 300}, "D3(BJ)_dispersion's_part_of_PBE0's_value_kJ_per_mol": -2.9}, "saddle_in_PBE0-D3(BJ)": {"imaginary_wavenumber_cm⁻¹": 880, "breaking": [{"bond": "C–H", "length_Å": 1.779, "order": 0.26}, {"bond": "N–C", "length_Å": 1.579, "order": 0.82}], "forming": [{"bond": "N–H", "length_Å": 1.123, "order": 0.59}], "moving_hydrogen's_intrinsic_charge_e": 0.3, "centre's_intrinsic_charge_e": 1.77, "atoms_Å": "Si 0.000 0.000 0.000; C 1.974 -1.947 -2.560; C 0.543 -1.673 -2.292; N 0.531 -1.539 -0.718; H 1.637 -1.695 -0.831; H 2.185 -2.969 -2.870; H 2.454 -1.232 -3.227; H 0.172 -0.725 -2.684; H -0.186 -2.456 -2.518; H 0.118 -2.357 -0.275; C -0.103 0.683 2.595; O 0.263 -0.230 1.578; H -1.181 0.858 2.593; H 0.412 1.639 2.471; H 0.185 0.251 3.553; C -2.141 0.908 -1.391; O -1.566 0.306 -0.249; H -2.310 0.163 -2.173; H -3.101 1.334 -1.101; H -1.502 1.701 -1.786; C 2.267 1.255 -0.778; O 0.851 1.185 -0.690; H 2.712 1.337 0.217; H 2.671 0.372 -1.283; H 2.519 2.146 -1.351"}}, "rates": {"method": "Transition-state theory for this one path, with no tunnelling or recrossing. It's capped where the step or its reverse would outrun the collisions of hard spheres 5 Å across. It's the forward rate alone, in the high-pressure limit, so a small molecule at a reactor's pressure can be far slower, and a surface far faster. The rates aren't checked against measurements, and an error of 10 kJ/mol changes one 8-fold at 300 °C. The methods share their entropies, whose error can be tenfold too, and isn't in the spread.", "200 °C": {"log10_of_the_rate_per_s": {"ωB97M-V": -20.1, "PBE0-D3(BJ)": -19.5, "r²SCAN-D4": -19.1, "ωB97M(2)": -20.4, "CCSD(T)": -20.3}, "spread_across_methods_in_powers_of_ten": 1.3, "in_ωB97M-V": {"set_by": "the saddle", "ΔH_kJ_per_mol": 296, "log10_of_the_prefactor_of_exp(−ΔH/RT)_per_s": 12.6}}, "300 °C": {"log10_of_the_rate_per_s": {"ωB97M-V": -14.3, "PBE0-D3(BJ)": -13.8, "r²SCAN-D4": -13.4, "ωB97M(2)": -14.5, "CCSD(T)": -14.4}, "spread_across_methods_in_powers_of_ten": 1.1, "in_ωB97M-V": {"set_by": "the saddle", "ΔH_kJ_per_mol": 296, "log10_of_the_prefactor_of_exp(−ΔH/RT)_per_s": 12.7}}, "400 °C": {"log10_of_the_rate_per_s": {"ωB97M-V": -10.1, "PBE0-D3(BJ)": -9.7, "r²SCAN-D4": -9.4, "ωB97M(2)": -10.4, "CCSD(T)": -10.3}, "spread_across_methods_in_powers_of_ten": 0.9, "in_ωB97M-V": {"set_by": "the saddle", "ΔH_kJ_per_mol": 296, "log10_of_the_prefactor_of_exp(−ΔH/RT)_per_s": 12.8}}}, "species": [{"species": "Si(NHEt)(OMe)3", "name": "(ethylamino)trimethoxysilane", "formula": "C5H15NO3Si", "spin": "singlet", "starts_relaxed": {"by the learned potential": 40, "by DFT, until clearly higher": 3}, "in_PBE0-D3(BJ)": {"bonds_to_the_centre": [{"ligand": "NHEt", "count": 1, "distances_Å": {"Si–N": 1.695}, "bond_order": 0.86, "relaxed_force_constant_N_per_m": 455, "ligand's_intrinsic_charge_e": -0.36}, {"ligand": "OMe", "count": 3, "distances_Å": {"Si–O": 1.627}, "bond_order": 0.77, "relaxed_force_constant_N_per_m": 490, "ligand's_intrinsic_charge_e": -0.46}], "angles_degrees": {"N–Si–O": [107, 108, 117], "O–Si–O": [105, 106, 115]}, "centre's_charge_e": {"intrinsic": 1.75, "Bader": 3.24}, "dipole_moment_D": 1.06, "highest_filled_level_eV": -6.85, "orbital_gap_eV": 6.64, "zero_point_energy_kJ_per_mol": 557.5, "entropy_at_298_K_J_per_mol_K": 513, "strongest_harmonic_infrared_bands_[cm⁻¹,km/mol]": [[843, 127], [1150, 585], [1218, 288], [3019, 131], [3118, 127]], "atoms_Å": "Si 0.000 0.000 0.000; C -0.176 -2.764 -2.376; C 0.635 -2.481 -1.123; N 0.931 -1.077 -0.920; H 0.353 -2.421 -3.269; H -0.367 -3.834 -2.489; H -1.137 -2.246 -2.336; H 0.093 -2.836 -0.244; H 1.570 -3.051 -1.152; H 1.573 -0.691 -1.592; C -1.314 -0.359 2.316; O -0.295 -0.739 1.419; H -2.285 -0.316 1.818; H -1.107 0.620 2.759; H -1.355 -1.100 3.115; C -1.648 1.097 -1.804; O -1.468 0.402 -0.595; H -2.718 1.190 -1.992; H -1.211 2.099 -1.754; H -1.195 0.560 -2.645; C 2.096 1.514 0.722; O 0.826 1.405 0.123; H 2.074 1.183 1.765; H 2.845 0.919 0.190; H 2.399 2.561 0.694"}}, {"species": "Si(NH2)(OMe)3", "name": "aminotrimethoxysilane", "formula": "C3H11NO3Si", "spin": "singlet", "starts_relaxed": {"by the learned potential": 32, "by DFT, until clearly higher": 3}, "in_PBE0-D3(BJ)": {"bonds_to_the_centre": [{"ligand": "NH2", "count": 1, "distances_Å": {"Si–N": 1.697}, "bond_order": 0.86, "relaxed_force_constant_N_per_m": 422, "ligand's_intrinsic_charge_e": -0.37}, {"ligand": "OMe", "count": 3, "distances_Å": {"Si–O": 1.632}, "bond_order": 0.75, "relaxed_force_constant_N_per_m": 477, "ligand's_intrinsic_charge_e": -0.47}], "angles_degrees": {"N–Si–O": [105, 108, 118], "O–Si–O": [105, 106, 115]}, "centre's_charge_e": {"intrinsic": 1.76, "Bader": 3.25}, "dipole_moment_D": 1.12, "highest_filled_level_eV": -7.48, "orbital_gap_eV": 7.23, "zero_point_energy_kJ_per_mol": 407.3, "entropy_at_298_K_J_per_mol_K": 459, "strongest_harmonic_infrared_bands_[cm⁻¹,km/mol]": [[830, 133], [902, 166], [920, 167], [1151, 581], [1219, 316]], "atoms_Å": "Si 0.000 0.000 0.000; N 1.422 -0.236 -0.896; H 2.157 0.449 -0.914; H 1.440 -0.835 -1.703; C -0.957 2.389 -0.762; O -1.129 1.000 -0.622; H -0.132 2.622 -1.444; H -0.760 2.865 0.203; H -1.874 2.808 -1.179; C -2.035 -1.678 0.487; O -0.698 -1.465 0.092; H -2.254 -2.740 0.380; H -2.728 -1.106 -0.134; H -2.189 -1.394 1.533; C 1.315 0.087 2.342; O 0.406 0.667 1.435; H 1.558 0.827 3.105; H 2.238 -0.225 1.846; H 0.876 -0.788 2.832"}}, {"species": "C2H4", "name": "ethylene", "formula": "C2H4", "smiles": "C=C", "spin": "singlet"}], "run_times": ["search over shapes, conformers and spins, with the learned potential OrbMol-v2, 3 runs (6 to 25 atoms): 14 to 170 s each on 4 vCPUs (AMD EPYC).", "PBE0-D3(BJ) relaxations and vibrations, in the DFT code, 2 runs (19 to 25 atoms): 74 to 249 s each on 8 vCPUs (AMD EPYC).", "single points in four functionals, with PBE0's charges and bond orders, in the DFT code, 3 runs (19 to 25 atoms): 62 to 186 s each on 8 vCPUs (AMD EPYC).", "PBE0-D3(BJ) relaxations and vibrations, in the DFT code (6 atoms): 10 s on 4 vCPUs (AMD EPYC).", "single points in four functionals, with PBE0's charges and bond orders, in the DFT code (6 atoms): 17 s on 4 vCPUs (AMD EPYC).", "CCSD(T) in a triple-zeta basis, and MP2 in a quadruple-zeta one, in the DFT code, 2 runs (25 atoms): 27 to 30 s each on one H200.", "CCSD(T) in a triple-zeta basis, and MP2 in a quadruple-zeta one, in the DFT code (19 atoms): 257 s on 16 vCPUs (AMD EPYC).", "CCSD(T) in a triple-zeta basis, and MP2 in a quadruple-zeta one, in the DFT code (6 atoms): 5 s on 4 vCPUs (AMD EPYC).", "search for the saddle point, with the learned potential OrbMol-v2 (25 atoms): 698 s on 4 vCPUs (AMD EPYC).", "PBE0-D3(BJ) saddle search and vibrations, in the DFT code (25 atoms): 146 s on 8 vCPUs (AMD EPYC)."]}